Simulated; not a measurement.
{"formula": "MgNb3Ru4", "space_group": "I4/mmm", "property": "phonon-limited electrical resistivity", "method": {"name": "Harmonic phonons and their coupling to the electrons by linear response in r²SCAN, without spin–orbit coupling, and then the Boltzmann equation, whose result our own script scales to the converged plasma energy", "program": "dft", "known_error": "In our tests it gave 0.35 to 1.6 times the measured resistivities of 37 compounds, and typically 0.85 times."}, "notes": ["The mesh of phonons stands for a supercell 11 Å wide. The electrons' smearing of 0.4 eV, with which the phonons were calculated, can hide a weak charge-density wave. For the sums over the Fermi surface, the phonons and their coupling were interpolated onto a much denser mesh.", "The resistivity that is given without an axis is the inverse of the conductivity's mean over directions, the mean free path is a mean too, and the plasma energy a root mean square.", "In our tests on 20 superconductors, λ in r²SCAN was typically 1.5 times the value inferred from experiment."], "structure": {"cell": {"a": 4.431, "c": 12.551}, "sites": [["Mg", "2a", 0, 0, 0], ["Nb", "2b", 0, 0, 0.5], ["Nb", "4e", 0, 0, 0.2468], ["Ru", "8g", 0, 0.5, 0.1251]], "relaxed_in": "r²SCAN", "starting_structure": "a calculated one from the Alexandria database"}, "values": {"resistivity_300K_microohm_cm": 49, "resistivity_by_axis_300K_microohm_cm": {"a": 42, "c": 74}, "resistivity_rise_300K_percent_per_K": 0.36, "resistivity_77K_microohm_cm": 7.8, "resistivity_of_8nm_wire_along_best_of_three_axes_300K_microohm_cm": 60, "current_weighted_mean_free_path_300K_nm": 7.8, "drude_lifetime_300K_fs": 8.5, "electronic_thermal_conductivity_by_wiedemann_franz_300K_W_per_m_K": 15, "plasma_energy_eV": 3.4, "plasma_energy_by_axis_eV": {"a": 3.8, "c": 2.4}, "root_mean_square_fermi_speed_1e6_m_per_s": 0.41, "states_of_both_spins_at_fermi_level_per_eV_per_atom": 0.41, "electron_phonon_coupling_lambda": 0.66, "transport_electron_phonon_coupling": 0.71, "phonon_energy_below_which_half_of_the_transport_coupling_lies_meV": 16, "phonon_energy_below_which_half_of_the_resistivity_at_77K_lies_meV": 14}, "ground_state": {"method": "r²SCAN", "program": "dft", "energy_above_hull_meV_per_atom": 0, "magnetic_order": "none"}, "notes_on_the_results": {"notes": ["In μΩ cm, the resistivity is 1207 times the transport coupling, λ_tr, over the square of the plasma energy in eV, times 0.96 for how fully 300 K excites the phonons, and times 0.70 for the rest: the current favours the states that scatter least, and the bands change within kT of the Fermi level. The rise with temperature and the value at 77 K are by Ziman's formula, which at 77 K lay 10 to 80% above the full Boltzmann equation in our tests.", "The wire is a square one along a, the best of three directions at right angles, whose walls scatter every electron diffusely. Wires in other directions may differ: in our two tests on cubic metals, they gave up to 7% more in NiAl, and about twice as much in ReO₃.", "The mean free path isn't scaled to the converged plasma energy, and its convergence with the mesh for the Fermi surface wasn't checked. With an eighth of the points on the mesh for the Fermi surface, the resistivity comes out 2% lower, and changes by up to 3% along single directions, and the wire's differs by 2%. The density of states on the mesh for the Fermi surface is 4% above the converged one, so λ is probably about as much too high. The figure that is given for the states at the Fermi level is the converged one, and not the mesh's. The phonons' own mesh wasn't refined. The phonons were calculated directly at none of the wavevectors that would double the primitive cell, so an instability there could be missed."]}, "run_times": {"this_property": ["r²SCAN single point, 2 runs (8 atoms): 8 s (75 k-points) and 20 s (800 k-points) on 4 vCPUs (Intel Xeon).", "r²SCAN relaxation (8 atoms, 288 k-points, 4 steps): 11 s on 4 vCPUs (Intel Xeon).", "r²SCAN DFPT electron–phonon coupling with its ground state, Boltzmann resistivity and Eliashberg equations (8 atoms, 243 k-points, 9-point q-mesh, 4,608-point fine k- and q-mesh): 19 min on 60 vCPUs (Intel Xeon).", "Together these used 19 vCPU-hours."]}}